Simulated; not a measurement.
{"what": "The passage of one Hf atom through monolayer 1H-TaS₂ with no defect.", "series": ["Metals through monolayer 1H-TaS₂ with no defect (the metal changes)", "Hf through openings in monolayer 1H-TaS₂ (the opening changes)", "Hf through sheets with no defect (the sheet changes)"], "method": "Plane-wave PAW DFT in our DFT code, with a smooth cutoff about 330 eV, Gaussian smearing of 0.1 eV, a dipole correction and a search for lower electronic states at each minimum and top. Structures, and every value that names no other method, are from rev-vdW-DF2 on a shifted 2×2 k-mesh, at its own lattice constant. The values of r²SCAN+rVV10, RPBE are single points at those structures, and not their own minima or saddles. RPBE has no dispersion. In our tests r²SCAN+rVV10 made cells of this sheet magnetic with no guest, which is probably false and makes that method's values noisy. Each value under energies includes the change that rev-vdW-DF2 gave on a shifted 4×4 k-mesh. The periodic cell is neutral, with one guest, and the sheet free-standing, with no substrate, metal film or field. Energies are static, with no zero-point or thermal terms, and with collinear spin and no spin–orbit coupling.", "search": "The learned potential PET-MAD-S 1.6 proposed the structures: it dropped the atom on up to ten spots of each face (or of one, where they're alike) and put it at 16 random places in the sheet, all within 2.5 Å of the cell's middle, and relaxed 9 ways through, of which 2 had their minima relaxed in DFT. The minima and tops given here were then relaxed in rev-vdW-DF2, with every atom free and the cell fixed, the tops by a climbing elastic band. The atom was also dropped on any of the usual sites that those lacked in rev-vdW-DF2 itself. The path is the lowest over all those hops, which may be joined through copies by symmetry. Hops that looked far lower than the highest weren't climbed. No path was tried on which the atom stays behind in place of one of the sheet's, so a lower route may exist.", "lab_check": "The barriers are unchecked, as we found no measured one for a metal's passage through a known opening. Against related measurements, mostly on supported sheets or bulk crystals, r²SCAN+rVV10 missed two of our marks. Taking a top under the free atom's energy plus 0.3 eV as passable, it gave 4 of 5 reported outcomes (3 of them inferred with DFT's help), but not the only one that was blocked, Au at bilayer silica. For K on graphene it gave a binding 46% (0.46 eV) stronger, and a height just over 7% lower, than those on graphite, against marks of 25% and 7%. It met our marks on 6 bond lengths in graphene's holes (1.2% off on average; 4 are EXAFS fits of N-doped carbon powders) and on adatoms' sites and magnetism (5 of 6 right, but not Co's site).", "known_errors": "The search can miss a lower path or minimum. A second one, with other random starts and twice the effort, moved 5 of 58 random cases' barriers by over 0.1 eV: one down by 0.4 eV (53%), and four up by 8 to 14%. Another learned potential led DFT to a barrier over 0.1 eV lower in 2 of 27 (by 4 to 5%), and to such a deeper minimum in 1 of 28 (by 7% of its binding). Cells about twice as large moved 10 barriers by 0.05 eV on average (1.5% of their mean, but 45% of the smallest), and their binding energies by up to 7%, though the cases that depend most on the k-mesh weren't among them. In 4 cases VASP, on the same structures, differed by up to 0.02 eV in the barrier (at most 8%) and up to 0.13 eV in the binding energy (29% of that one).", "definitions": "A minimum counts if the guest has pulled none of the sheet's atoms from its place, or else only where no other was found. A landing is the lowest such one that an atom dropped from that side relaxed into, which can lie within the sheet, or at which the proposed paths stopped at over 2.1 Å from the middle on that side, if the way from there has the same top. A barrier is the path's top over that landing, so it leaves out the energy to get away again afterwards. The binding energy is the free atom's and the empty sheet's, less that of the deepest minimum that counts, which needn't lie on the path. A height is over the sheet's middle plane, as that lies about the atom. The solid metal is hcp Hf.", "empty_sheet": {"cell": "Ta16S32", "unstrained_lattice_constant_A": 3.325, "faces_are_alike": true, "widest_straight_channel_radius_to_the_nuclei_A": 1.92, "cell_moment_muB": {"rev-vdW-DF2": 0.0, "r²SCAN+rVV10": 0.02, "RPBE": 0.05}, "work_function_of_the_upper_face_eV": 6.12}, "free_atom_moment_muB": {"rev-vdW-DF2": 2.0, "r²SCAN+rVV10": 2.0, "RPBE": 2.0}, "energies": {"barrier_from_above_eV": {"rev-vdW-DF2": 3.54, "r²SCAN+rVV10": 3.75, "RPBE": 3.54}, "binding_energy_eV": {"rev-vdW-DF2": 7.15, "r²SCAN+rVV10": 7.02, "RPBE": 6.29}, "top_over_the_free_atom_eV": {"rev-vdW-DF2": -3.61, "r²SCAN+rVV10": -3.27, "RPBE": -2.75}, "deepest_minimum_over_the_solid_metal_eV": {"rev-vdW-DF2": -0.67}, "top_over_the_solid_metal_eV": {"rev-vdW-DF2": 2.87}}, "agreement": {"barrier_from_above": "The 3 functionals span 0.21 eV (6% of rev-vdW-DF2's value), and agree on the sign.", "binding_energy": "The 3 functionals span 0.86 eV (12% of rev-vdW-DF2's value), and agree on the sign.", "top_over_the_free_atom": "The 3 functionals span 0.86 eV (24% of rev-vdW-DF2's value), and agree on the sign."}, "rates": {"about": "log₁₀ of the passages a second of an atom at the upper landing, by Arrhenius's law with an assumed, and not calculated, attempt frequency of 10¹³ per second. It leaves out getting away on the far side, and the atom's leaving by easier ways.", "at_100_C": {"rev-vdW-DF2": -34.8, "r²SCAN+rVV10": -37.6, "RPBE": -34.8, "spread_in_decades": 2.8}, "at_400_C": {"rev-vdW-DF2": -13.5, "r²SCAN+rVV10": -15.1, "RPBE": -13.5, "spread_in_decades": 1.6}}, "landing_from_above": {"height_A": 2.41, "nearest_neighbours_A": {"S": [2.32, 2.32, 2.32], "Ta": [3.09, 3.09, 3.1]}, "guest_hirshfeld_moment_muB": 0.0, "guest_bader_charge_e": 1.58, "largest_move_of_a_sheet_atom_A": 0.27, "cell_moment_muB": {"rev-vdW-DF2": 0.0, "r²SCAN+rVV10": 1.46, "RPBE": 0.72}, "work_function_of_the_upper_face_eV": 5.04}, "top_of_the_path": {"height_A": 0.51, "nearest_neighbours_A": {"S": [2.35, 2.42, 2.43, 2.65, 2.67], "Ta": [2.82, 2.87, 3.04, 3.28]}, "guest_hirshfeld_moment_muB": 0.0, "guest_bader_charge_e": 1.68, "sheet_bonds_opened": ["S–Ta from 2.48 to 3.19 Å", "S–Ta from 2.48 to 4.31 Å", "S–Ta from 2.48 to 4.72 Å"], "sheet_bonds_made": ["S–Ta from 4.14 to 2.65 Å"], "largest_move_of_a_sheet_atom_A": 1.8, "cell_moment_muB": {"rev-vdW-DF2": 0.0, "r²SCAN+rVV10": 0.49, "RPBE": 0.0}, "work_function_of_the_upper_face_eV": 5.65, "energy_of_bending_the_sheet_alone_eV": 6.59}, "path": {"about": "From above to below, in rev-vdW-DF2, without the finer mesh. Energies count from the landing from above, and the images' include the smearing's entropy.", "steps": [{"minimum_eV": 0.0, "height_A": 2.41, "nearest_neighbours_A": {"S": [2.32, 2.32, 2.32], "Ta": [3.09, 3.09, 3.1]}}, {"hop": "climbed", "top_eV": 3.56, "images_height_A": [2.41, 2.22, 1.6, 1.27, 0.51, -0.01, -0.45, -0.82, -0.76], "images_eV": [0.0, 1.06, 1.57, 3.41, 3.57, 2.84, 2.85, 1.71, 1.47], "images_cell_moment_muB": [0, 0, 0, 0, 0, 0, 0, 0, 0]}, {"minimum_eV": 1.47, "height_A": -0.76, "nearest_neighbours_A": {"S": [2.38, 2.4, 2.43, 2.62, 2.65], "Ta": [3.01, 3.09, 3.1, 3.51, 3.53]}}, {"hop": "not climbed, as it looked far lower than the highest"}, {"minimum_eV": 1.1, "height_A": -1.76, "nearest_neighbours_A": {"S": [2.33, 2.47, 2.47, 2.5], "Ta": [3.08, 3.08, 3.39, 3.48]}}, {"hop": "not climbed, as it looked far lower than the highest"}, {"minimum_eV": 0.0, "height_A": -2.41, "nearest_neighbours_A": {"S": [2.32, 2.32, 2.32], "Ta": [3.09, 3.09, 3.1]}}], "higher_paths_tops_eV": [4.07]}, "structures": {"about": "Cartesian positions in Å, from rev-vdW-DF2, of the guest and of 24 of the sheet's atoms about its way.", "cell": [[13.302, 0.0, 0.0], [-6.651, 11.52, 0.0], [0.0, 0.0, 17.0]], "empty": ["Ta 0.00 1.92 0.00", "S 1.66 0.96 1.57", "S 1.66 0.96 -1.57", "S 0.00 3.84 1.57", "S 0.00 3.84 -1.57", "Ta 3.34 -3.84 0.00", "Ta 1.66 -0.96 0.00", "S 3.32 -1.92 1.56", "S 3.32 -1.92 -1.56", "Ta 3.31 1.92 0.00", "Ta -3.32 -3.83 0.00", "S -1.67 -4.80 1.57", "S -1.67 -4.80 -1.56", "S -3.33 -1.92 1.57", "S -3.33 -1.92 -1.57", "Ta -3.33 1.92 0.00", "S -1.66 0.96 1.57", "S -1.66 0.96 -1.57", "Ta -0.01 -3.83 0.00", "S 1.66 -4.80 1.55", "S 1.66 -4.80 -1.55", "Ta -1.67 -0.96 0.00", "S 0.00 -1.92 1.57", "S 0.00 -1.92 -1.57"], "landing_from_above": ["Hf 0.00 0.00 2.49", "Ta 0.00 1.95 0.08", "S 1.88 1.09 1.66", "S 1.64 0.94 -1.47", "S 0.00 3.88 1.61", "S 0.00 3.81 -1.53", "Ta 3.30 -3.83 0.00", "Ta 1.69 -0.97 0.09", "S 3.36 -1.94 1.61", "S 3.30 -1.90 -1.53", "Ta 3.39 1.96 -0.05", "Ta -3.30 -3.83 0.00", "S -1.67 -4.86 1.52", "S -1.69 -4.79 -1.61", "S -3.36 -1.94 1.61", "S -3.30 -1.90 -1.53", "Ta -3.39 1.96 -0.05", "S -1.88 1.09 1.66", "S -1.64 0.95 -1.47", "Ta 0.00 -3.92 -0.06", "S 1.67 -4.86 1.52", "S 1.69 -4.79 -1.61", "Ta -1.68 -0.97 0.08", "S 0.00 -2.17 1.65", "S 0.00 -1.89 -1.46"], "top_of_the_path": ["Hf 0.05 -0.67 0.57", "Ta 0.01 2.25 -0.27", "S 1.42 1.26 1.82", "S 1.56 0.62 -1.18", "S -0.09 3.89 1.46", "S -0.02 4.06 -1.77", "Ta 3.40 -3.99 0.38", "Ta 2.74 -0.77 1.43", "S 4.11 -2.37 2.29", "S 3.14 -1.88 -0.75", "Ta 3.21 2.00 0.06", "Ta -3.36 -3.91 -0.21", "S -1.76 -4.77 1.60", "S -1.55 -4.82 -1.53", "S -3.06 -1.81 0.99", "S -3.70 -2.16 -2.14", "Ta -3.48 1.99 -0.33", "S -1.73 0.93 0.97", "S -1.72 1.36 -2.16", "Ta 0.04 -3.93 0.27", "S 1.68 -5.03 1.78", "S 1.68 -4.68 -1.34", "Ta -2.24 -0.67 -1.16", "S 0.71 -2.25 2.17", "S -0.26 -2.04 -1.39"]}, "run_times": ["relaxation with rev-vdW-DF2 in our DFT code (3 atoms): 9 s on 8 vCPUs (AMD EPYC).", "starting structures, relaxed by the learned potential PET-MAD-S 1.6 (48 atoms): 29 s on 4 vCPUs (AMD EPYC).", "rev-vdW-DF2 relaxations in our DFT code, with searches for lower electronic states, 15 runs (48 to 49 atoms): 63 to 364 s each on 16 vCPUs (AMD EPYC, Intel Xeon).", "a search for resting places and paths, by the learned potential PET-MAD-S 1.6 (49 atoms): 590 s on 8 vCPUs (Intel Xeon).", "rev-vdW-DF2 climbing elastic band in our DFT code, with a search for lower electronic states at its top, 3 runs (49 atoms): 522 to 539 s each on 16 vCPUs (AMD EPYC, Intel Xeon).", "single points in our DFT code, with searches for lower electronic states, by rev-vdW-DF2, r²SCAN+rVV10, RPBE, 4 runs (1 to 49 atoms): 48 to 1,373 s each on 16 vCPUs (AMD EPYC).", "single points in our DFT code, with searches for lower electronic states, by rev-vdW-DF2 (48 atoms): 116 s on 16 vCPUs (Intel Xeon).", "rev-vdW-DF2 relaxation of the solid metal in our DFT code (2 atoms): 20 s on 8 vCPUs (Intel Xeon)."]}